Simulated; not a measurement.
{"formula": "BaCuO2", "space_group": "C2/m", "property": "electric field gradients and quadrupole couplings", "method": {"name": "r²SCAN+U (U = 3 eV on Cu)", "program": "dft", "known_error": "In our tests on 74 crystals, none a known magnet or with a U, 83 quadrupole couplings lay typically 10% from the measured ones, but small ones can be far off, and in four salts with nearly degenerate d orbitals Fe's Mössbauer splittings were mostly 1.6 to 3 times too large."}, "notes": ["The gradients are for atoms at rest. Vzz is the tensor's principal value of largest size. A coupling is the size of eQVzz/h, for the isotope's tabulated quadrupole moment Q (Stone, IAEA, INDC(NDS)-0833, 2021).", "The gradients are those of the magnetic state, whose order, uneven filling of the orbitals or slight distortion can give a site a gradient or an asymmetry that the structure's symmetry forbids. Where it makes a site's atoms differ, the largest is given. An NQR line leaves out the hyperfine field of that order, which would split it.", "The remaining notes are on the crystal's structure and ground state.", "In our tests on ten oxides and oxychlorides of divalent Cu, the gap in r²SCAN with a U missed measured ones by 0.4 eV on average, and was from 1.0 too narrow to 0.4 too wide.", "r²SCAN+U can choose the wrong magnetic order, or give one to a crystal that really has none.", "With a U, an order of the d orbitals can distort a crystal far more than it really does."], "caution": "The crystal's structure or ground state is in some doubt; see the notes after the results.", "values": {"sites": {"Ba": {"Vzz_1e21_V_per_m2": 13.3, "asymmetry": 0.01, "isotope": "137Ba", "quadrupole_coupling_size_MHz": 76.0, "highest_NQR_line_MHz": 38.0}, "Cu": {"Vzz_1e21_V_per_m2": 20.0, "asymmetry": 0.19, "Vzz_axis": "along b", "isotope": "63Cu", "quadrupole_coupling_size_MHz": 106, "highest_NQR_line_MHz": 53.5}, "O": {"Vzz_1e21_V_per_m2": -7.46, "asymmetry": 0.65, "isotope": "17O", "quadrupole_coupling_size_MHz": 4.62, "highest_NQR_line_MHz": 1.3}}}, "structure": {"cell": {"a": 7.306, "b": 4.106, "c": 6.419, "beta": 113.91}, "sites": [["Ba", "2a", 0, 0, 0], ["Cu", "2d", 0, 0.5, 0.5], ["O", "4i", 0.4073, 0, 0.2056]], "relaxed_in": "r²SCAN+U (U = 3 eV on Cu)", "starting_structure": "a calculated one from the Alexandria database"}, "ground_state": {"method": "r²SCAN+U", "program": "dft", "energy_above_hull_meV_per_atom": 214, "magnetic_order": "antiferromagnetic"}, "notes_on_the_results": {"notes": ["By Löwdin's projections, Cu's d orbitals hold 9.37 electrons, and dxy + dx²−y² − (dxz + dyz)/2 − dz² is +0.09, with z along the axis of Vzz. These counts move charge from anions to cations, so they compare only between sites with like neighbours, and to about 0.03 electron. A positive imbalance makes Vzz more positive, but uneven p orbitals, which aren't counted, often outweigh it.", "The remaining notes are on the crystal's structure and ground state.", "The crystal's relaxation began in space group R-3m with 4 atoms in the primitive cell, and didn't keep that symmetry.", "The crystal lies 214 meV per atom above another structure of this formula, one from the Materials Project in space group Cmcm.", "The electrons with a U may settle in several states, and this is the lowest that a search found in this cell."]}, "run_times": {"this_property": ["r²SCAN+U single point with electric field gradients (8 atoms, 1,280 k-points, spin-polarised): 86 s on 16 vCPUs (AMD EPYC).", "r²SCAN+U single point (8 atoms, 1,280 k-points, spin-polarised): 1.8 min on 16 vCPUs (AMD EPYC).", "Together these used 51 vCPU-minutes."]}}